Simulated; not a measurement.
{"series": "The ions of Hf(MeCp)X, in the gas", "what_changes": "the ligand X", "about": "These values are gathered from the members' own records, and the series may have further members that aren't given here. A pair of members is compared in the methods that have both. The methods disagree on it if two put it in opposite orders, each by more than any stated margin, and it's otherwise too close to tell if one is within that margin. Signs are counted likewise. A percentage is null where the mean size is within the margin. Agreement between methods doesn't show that they're right.", "quantities": [{"quantity": "the vertical ionisation energy, in eV", "methods_and_checks": ["Single points in PySCF, in a triple-zeta basis with diffuse functions (quadruple zeta for CCSD(T)), on ωB97X-D3(BJ) structures, with a shared spin–orbit shift and, unless the value is vertical, zero-point energy. A member may never have been made. The check that follows covers only the members that are marked as within it. On 24 measured vertical ionisation energies of transition metals' compounds (d⁰ and d¹⁰ halides and oxides, metallocenes and two carbonyls), ωB97M-V is off by a mean of 0.22 eV (2.3%), which passes the limit of 5% that was set beforehand, as do its trends."], "members": [{"member": "Hf(MeCp)2 (X = MeCp, methylcyclopentadienyl)", "note": "The singlet of Hf(MeCp)2 lies too close to its triplet to be sure of its spin.", "ωB97M-V": 5.22, "PBE0-D3(BJ)": 5.32, "r²SCAN-D4": 5.41, "B2GP-PLYP-D3(BJ)": 5.29}, {"member": "Hf(MeCp)Me (X = Me)", "note": "In ωB97M-V, Hf(MeCp)Me is a mixture of spins (⟨S²⟩ is 0.40, against 0.00 for a pure singlet), and no energy is corrected for that.", "ωB97M-V": 6.33, "PBE0-D3(BJ)": 6.25, "r²SCAN-D4": 6.38, "B2GP-PLYP-D3(BJ)": 6.19, "CCSD(T)": 6.3}, {"member": "Hf(MeCp)(NMe2) (X = NMe2, dimethylamido)", "note": "The methods disagree on the spin of Hf(MeCp)(NMe2): the triplet is lower in r²SCAN-D4, by up to 0.02 eV. The relaxed Hf(MeCp)(NMe2) is taken as the singlet in every method. In ωB97M-V, Hf(MeCp)(NMe2) is a mixture of spins (⟨S²⟩ is 0.32, against 0.00 for a pure singlet), and no energy is corrected for that.", "ωB97M-V": 6.04, "PBE0-D3(BJ)": 5.94, "r²SCAN-D4": 6.05, "B2GP-PLYP-D3(BJ)": 5.87}], "agreement": {"margin": 0.05, "all methods": {"on_each_member's_sign": {"agree": 3, "disagree": 0}, "on_each_pair's_order": {"agree": 3, "disagree": 0}}, "PBE0-D3(BJ) against ωB97M-V": {"on_each_member's_sign": {"agree": 3, "disagree": 0}, "on_each_pair's_order": {"agree": 3, "disagree": 0}, "mean_difference": -0.0267, "mean_absolute_difference_as_percent_of_the_mean_size": 1.6, "mean_absolute_difference_in_changes_between_members_as_percent_of_their_mean_size": 18.0}, "r²SCAN-D4 against ωB97M-V": {"on_each_member's_sign": {"agree": 3, "disagree": 0}, "on_each_pair's_order": {"agree": 3, "disagree": 0}, "mean_difference": 0.0833, "mean_absolute_difference_as_percent_of_the_mean_size": 1.4, "mean_absolute_difference_in_changes_between_members_as_percent_of_their_mean_size": 16.2}, "B2GP-PLYP-D3(BJ) against ωB97M-V": {"on_each_member's_sign": {"agree": 3, "disagree": 0}, "on_each_pair's_order": {"agree": 3, "disagree": 0}, "mean_difference": -0.08, "mean_absolute_difference_as_percent_of_the_mean_size": 2.2, "mean_absolute_difference_in_changes_between_members_as_percent_of_their_mean_size": 21.6}}}, {"quantity": "the adiabatic ionisation energy, in eV", "methods_and_checks": ["Single points in PySCF, in a triple-zeta basis with diffuse functions (quadruple zeta for CCSD(T)), on ωB97X-D3(BJ) structures, with a shared spin–orbit shift and, unless the value is vertical, zero-point energy. A member may never have been made. Each ion has the lowest form that any start reached. Other isomers weren't searched for, and may lie lower. The check that follows covers only the members that are marked as within it. On 23 measured adiabatic ionisation energies of transition metals' compounds (small oxides, carbonyls, Cp compounds and three monofluorides), ωB97M-V is off by a mean of 0.22 eV (2.9%), which passes the limit of 5% that was set beforehand, as do its trends."], "members": [{"member": "Hf(MeCp)2 (X = MeCp, methylcyclopentadienyl)", "note": "The singlet of Hf(MeCp)2 lies too close to its triplet to be sure of its spin.", "ωB97M-V": 5.05, "PBE0-D3(BJ)": 5.12, "r²SCAN-D4": 5.21, "B2GP-PLYP-D3(BJ)": 5.11}, {"member": "Hf(MeCp)Me (X = Me)", "note": "In ωB97M-V, Hf(MeCp)Me is a mixture of spins (⟨S²⟩ is 0.40, against 0.00 for a pure singlet), and no energy is corrected for that.", "ωB97M-V": 5.96, "PBE0-D3(BJ)": 5.78, "r²SCAN-D4": 5.78, "B2GP-PLYP-D3(BJ)": 5.84, "CCSD(T)": 5.97}, {"member": "Hf(MeCp)(NMe2) (X = NMe2, dimethylamido)", "note": "Hf(MeCp)(NMe2)⁺ has 1 new Hf–C contact at a bonding distance (2.58 Å) and 1 new Hf–H contact at a bonding distance (2.30 Å). So this value isn't comparable with an intact ion's. The methods disagree on the spin of Hf(MeCp)(NMe2): the triplet is lower in r²SCAN-D4, by up to 0.02 eV. The relaxed Hf(MeCp)(NMe2) is taken as the singlet in every method. In ωB97M-V, Hf(MeCp)(NMe2) is a mixture of spins (⟨S²⟩ is 0.32, against 0.00 for a pure singlet), and no energy is corrected for that.", "ωB97M-V": 5.46, "PBE0-D3(BJ)": 5.26, "r²SCAN-D4": 5.25, "B2GP-PLYP-D3(BJ)": 5.28}], "agreement": {"margin": 0.05, "all methods": {"on_each_member's_sign": {"agree": 3, "disagree": 0}, "on_each_pair's_order": {"agree": 2, "disagree": 0, "too_close_to_tell": 1}}, "PBE0-D3(BJ) against ωB97M-V": {"on_each_member's_sign": {"agree": 3, "disagree": 0}, "on_each_pair's_order": {"agree": 3, "disagree": 0}, "mean_difference": -0.103, "mean_absolute_difference_as_percent_of_the_mean_size": 2.7, "mean_absolute_difference_in_changes_between_members_as_percent_of_their_mean_size": 29.7}, "r²SCAN-D4 against ωB97M-V": {"on_each_member's_sign": {"agree": 3, "disagree": 0}, "on_each_pair's_order": {"agree": 2, "disagree": 0, "too_close_to_tell": 1}, "mean_difference": -0.0767, "mean_absolute_difference_as_percent_of_the_mean_size": 3.3, "mean_absolute_difference_in_changes_between_members_as_percent_of_their_mean_size": 40.7}, "B2GP-PLYP-D3(BJ) against ωB97M-V": {"on_each_member's_sign": {"agree": 3, "disagree": 0}, "on_each_pair's_order": {"agree": 3, "disagree": 0}, "mean_difference": -0.08, "mean_absolute_difference_as_percent_of_the_mean_size": 2.2, "mean_absolute_difference_in_changes_between_members_as_percent_of_their_mean_size": 26.4}}}, {"quantity": "the adiabatic electron affinity, in eV", "methods_and_checks": ["Single points in PySCF, in a triple-zeta basis with diffuse functions (quadruple zeta for CCSD(T)), on ωB97X-D3(BJ) structures, with a shared spin–orbit shift and, unless the value is vertical, zero-point energy. A member may never have been made. Each ion has the lowest form that any start reached. Other isomers weren't searched for, and may lie lower. The check that follows covers only the members that are marked as within it. On 36 measured adiabatic electron affinities of transition metals' compounds (mostly oxides and carbonyls, with only two halides), ωB97M-V is off by a mean of 0.20 eV (9.8%), which passes the limit of 12% that was set beforehand, as do its trends."], "members": [{"member": "Hf(MeCp)2 (X = MeCp, methylcyclopentadienyl)", "note": "Hf(MeCp)2⁻ holds its electron so weakly that more diffuse functions might bind it markedly more. The singlet of Hf(MeCp)2 lies too close to its triplet to be sure of its spin.", "ωB97M-V": 0.1, "PBE0-D3(BJ)": 0.3, "r²SCAN-D4": 0.37, "B2GP-PLYP-D3(BJ)": 0.21}, {"member": "Hf(MeCp)Me (X = Me)", "note": "In ωB97M-V, Hf(MeCp)Me is a mixture of spins (⟨S²⟩ is 0.40, against 0.00 for a pure singlet), and no energy is corrected for that. In the reference determinant of B2GP-PLYP-D3(BJ), Hf(MeCp)Me⁻ is a mixture of spins (⟨S²⟩ is 0.97, against 0.75 for a pure doublet), which makes B2GP-PLYP-D3(BJ) less sure.", "ωB97M-V": 0.35, "PBE0-D3(BJ)": 0.4, "r²SCAN-D4": 0.46, "B2GP-PLYP-D3(BJ)": 0.42, "CCSD(T)": 0.57}, {"member": "Hf(MeCp)(NMe2) (X = NMe2, dimethylamido)", "note": "The methods disagree on the spin of Hf(MeCp)(NMe2): the triplet is lower in r²SCAN-D4, by up to 0.02 eV. The relaxed Hf(MeCp)(NMe2) is taken as the singlet in every method. In ωB97M-V, Hf(MeCp)(NMe2) is a mixture of spins (⟨S²⟩ is 0.32, against 0.00 for a pure singlet), and no energy is corrected for that. Its own record has more doubts.", "ωB97M-V": 0.26, "PBE0-D3(BJ)": 0.32, "r²SCAN-D4": 0.37, "B2GP-PLYP-D3(BJ)": 0.33}], "agreement": {"margin": 0.05, "all methods": {"on_each_member's_sign": {"agree": 3, "disagree": 0}, "on_each_pair's_order": {"agree": 2, "disagree": 0, "too_close_to_tell": 1}}, "PBE0-D3(BJ) against ωB97M-V": {"on_each_member's_sign": {"agree": 3, "disagree": 0}, "on_each_pair's_order": {"agree": 2, "disagree": 0, "too_close_to_tell": 1}, "mean_difference": 0.103, "mean_absolute_difference_as_percent_of_the_mean_size": 43.7, "mean_absolute_difference_in_changes_between_members_as_percent_of_their_mean_size": 60.0}, "r²SCAN-D4 against ωB97M-V": {"on_each_member's_sign": {"agree": 3, "disagree": 0}, "on_each_pair's_order": {"agree": 2, "disagree": 0, "too_close_to_tell": 1}, "mean_difference": 0.163, "mean_absolute_difference_as_percent_of_the_mean_size": 69.0, "mean_absolute_difference_in_changes_between_members_as_percent_of_their_mean_size": 64.0}, "B2GP-PLYP-D3(BJ) against ωB97M-V": {"on_each_member's_sign": {"agree": 3, "disagree": 0}, "on_each_pair's_order": {"agree": 3, "disagree": 0}, "mean_difference": 0.0833, "mean_absolute_difference_as_percent_of_the_mean_size": 35.2, "mean_absolute_difference_in_changes_between_members_as_percent_of_their_mean_size": 16.0}}}, {"quantity": "the peak of the total cross section for ionisation by electrons, in Å²", "methods_and_checks": ["The binary-encounter-Bethe (BEB) model, on PySCF's Hartree–Fock orbitals with its threshold moved to DFT's ionisation energy, or on G₀W₀'s levels from ωB97X-D3(BJ). Both have core potentials beyond Ne. On 1 measured peak cross section of a transition metal's compound, BEB on Hartree–Fock's levels is off by 0.30 Å² (2.0%), but that is too few to judge."], "members": [{"member": "Hf(MeCp)2 (X = MeCp, methylcyclopentadienyl)", "note": "The singlet of Hf(MeCp)2 lies too close to its triplet to be sure of its spin.", "BEB on Hartree–Fock's levels": 32.6, "BEB on G₀W₀'s levels": 37.5}, {"member": "Hf(MeCp)Me (X = Me)", "note": "In ωB97M-V, Hf(MeCp)Me is a mixture of spins (⟨S²⟩ is 0.40, against 0.00 for a pure singlet), and no energy is corrected for that.", "BEB on Hartree–Fock's levels": 22.3, "BEB on G₀W₀'s levels": 25.0}, {"member": "Hf(MeCp)(NMe2) (X = NMe2, dimethylamido)", "note": "The methods disagree on the spin of Hf(MeCp)(NMe2): the triplet is lower in r²SCAN-D4, by up to 0.02 eV. The relaxed Hf(MeCp)(NMe2) is taken as the singlet in every method. In ωB97M-V, Hf(MeCp)(NMe2) is a mixture of spins (⟨S²⟩ is 0.32, against 0.00 for a pure singlet), and no energy is corrected for that.", "BEB on Hartree–Fock's levels": 27.1, "BEB on G₀W₀'s levels": 30.7}], "agreement": {"BEB on G₀W₀'s levels against BEB on Hartree–Fock's levels": {"on_each_member's_sign": {"agree": 3, "disagree": 0}, "on_each_pair's_order": {"agree": 3, "disagree": 0}, "mean_difference": 3.73, "mean_absolute_difference_as_percent_of_the_mean_size": 13.7, "mean_absolute_difference_in_changes_between_members_as_percent_of_their_mean_size": 21.4}}}, {"quantity": "the mean static electronic polarisability, in Å³", "methods_and_checks": ["ωB97M-V without its VV10 term, in PySCF, with all electrons in x2c-TZVPPall and diffuse functions. The polarisability is the electronic part alone, from the dipole in small static fields. The check that follows covers only the members that are marked as within it. On 16 measured polarisabilities (of hydrides, halides, three metallocenes and OsO4), ωB97M-V is off by a mean of 0.31 Å³ (3.6%), which passes the limit of 6% that was set beforehand, as do its trends."], "members": [{"member": "Hf(MeCp)2 (X = MeCp, methylcyclopentadienyl)", "note": "The singlet of Hf(MeCp)2 lies too close to its triplet to be sure of its spin.", "ωB97M-V": 27.5}, {"member": "Hf(MeCp)Me (X = Me)", "note": "In ωB97M-V, Hf(MeCp)Me is a mixture of spins (⟨S²⟩ is 0.40, against 0.00 for a pure singlet), and no energy is corrected for that.", "ωB97M-V": 20.6}, {"member": "Hf(MeCp)(NMe2) (X = NMe2, dimethylamido)", "note": "The methods disagree on the spin of Hf(MeCp)(NMe2): the triplet is lower in r²SCAN-D4, by up to 0.02 eV. The relaxed Hf(MeCp)(NMe2) is taken as the singlet in every method. In ωB97M-V, Hf(MeCp)(NMe2) is a mixture of spins (⟨S²⟩ is 0.32, against 0.00 for a pure singlet), and no energy is corrected for that.", "ωB97M-V": 24.0}]}]}